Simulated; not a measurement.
{"capacitor": "A film of wurtzite Zn₀.₆₇Mg₀.₃₃O (0001), 8 cation planes thick, at the polar bulk's lattice, between Mo(110) electrodes", "model": "It's a periodic stack at 0 K, which starts as one domain with abrupt, coherent interfaces, though the search may move their outermost anions. One slab of the electrode joins the film's top to the next image's bottom, which shorts the capacitor. The cell's area is 81.7 Å², each plane has 9 of the film's cations, and the electrodes are strained onto it. The alloy is one ordered arrangement, with the same composition in every layer, and its rarer cations in zigzag chains of neighbours across the film, so its gap can differ from a random alloy's. Unless a change is named, the film starts stoichiometric, in whole bilayers. Polarisation is counted from the flat, layered form's, so it points to the metal-polar face.", "method": "Plane-wave PAW DFT in VASP 6.6.1 at 520 eV, with 3 irreducible k-points, Gaussian smearing of 0.15 eV and no spin. For each face the learned potential PET-MAD proposed structures, from a basin-hopping search of the registry and the outermost atoms' places, at one orientation of the electrode. Where it found several low ones, they were ranked by three DFT steps each, in a film of 6 cation planes whose middle was held as in the bulk. The whole stack's atoms and its third cell vector were then relaxed in r²SCAN+rVV10, with PET-MAD proposing the steps. Every other method is a single point on that structure. A barrier is the distance from the Fermi level to the film's band edge, extrapolated to its outermost cations along the straight line of the electrostatic potential at its middle's atoms, whose slope is the field. In a polar (001) fluorite that line is fitted with a tail from each face, which falls to 31% a plane, so its field is the one that the middle would have without the faces' distortions. r²SCAN+rVV10's edges are those of a crystal that repeats the film's middle, on a Γ-centred mesh and without spin–orbit coupling. Each other method's edges are those, moved by its difference from r²SCAN+rVV10 in the bulk. r²SCAN+rVV10, PBEsol, LDA and RPBE, whose gaps are too small, are each self-consistent in the whole stack. The values with HSE06's edges keep r²SCAN+rVV10's potential and Fermi level in the stack. The polarisation is the Berry phase of the crystal that repeats the middle, and the displacement field adds the electrons' response to the film's field, by PBEsol's optical permittivity. A layer's offset is null where it lacks a fifth or more of the bulk's anions. A contact is a pair within 1.2 times the sum of its covalent radii, and isn't a bond where anions lie between two metals.", "known_errors": "These ideal interfaces miss our marks against measured ones, which are rough, oxidised and full of defects. Our 52 barriers with HSE06's edges are a mean of 0.6 eV (28%) off, counting three that we couldn't calculate as wholly wrong, and their changes between electrodes 0.47 eV (94%), with 71% of signs right. In GaN the Fermi level always came out too near the valence band, by up to 1.2 eV. In our own tests, HSE06 in the whole stack differed from its edges alone by a mean of 0.15 eV, and by up to 0.7 (25%). An electrode twice as thick moved two stacks' barriers by up to 0.07 eV (3%), and Quantum ESPRESSO matched VASP's PBEsol barriers to a mean of 0.01 eV (under 1%). The barriers' changes on switching also miss our mark. Eight are a mean of 0.7 eV (130%) from measured ones, which is worse than guessing no change. SrRuO₃'s screening length on BaTiO₃ is 2.1 and 3.4 times two measured ones. An electrode twice as thick moved two stacks' changes by 0.05 eV (14 and 10%). Faces of nearly the same energy can have very different barriers, and the search can miss a lower one. Between HfO₂, Hf₀.₅Zr₀.₅O₂ and ZrO₂ on one electrode, beyond the usual shift between those films, 30% of the barriers differed by over 0.25 eV (14% of their mean), and the worst by 2.5 eV, which can reverse the change on switching. So such a difference may come from the face that was found, and not from the film or electrode.", "numerical_checks": "The relaxation took 8 DFT points, and left a largest force of 0.053 eV/Å. A single point with spin ended with no moment over 0.05 µB. A finer k-mesh moves PBEsol's barriers by up to 0.048 eV (3.0% of its gap), and the voltage across the film from 0.519 to 0.533 V (by 3%).", "doubts": ["The electrode is strained by up to 5.3%.", "Some of these results are doubtful; see the notes after them."], "the_film's_bulk": {"lattice": "stress-free", "atoms_in_its_cell": 12, "that_cell's_r²SCAN+rVV10_edges_A": [5.607, 5.609, 5.167], "angles_deg": [90.0, 90.0, 120.0], "gaps_eV": {"r²SCAN+rVV10": 2.15, "PBEsol": 1.62, "LDA": 1.66, "RPBE": 1.83, "HSE06": 3.45}, "the_polar_phase's_r²SCAN+rVV10_polarisation_across_the_film_uC_per_cm2": 82.8, "its_PBEsol_optical_permittivity": 4.1}, "the_electrodes": {"crystal": "bcc Mo", "face": "Mo(110)", "r²SCAN+rVV10_bulk_a_b_c_A": [3.14, 3.14, 3.14], "principal_strains_to_fit_the_film_percent": [3.1, -5.3], "atomic_planes": 5, "atoms_in_its_first_plane": {"Mo": 12}}, "on_switching": {"about": "The downward state is the upward one inverted. Each polarity has its own lowest interfaces, so these include any change in their bonding or registry, which a real electrode may not follow. The effective screening length is ε₀ times the barrier's change over the displacement field's, and is negative where that bonding outweighs the imperfect screening.", "either_electrode": {"electron_barrier_with_the_polarisation_pointing_away_less_towards_it_eV": {"r²SCAN+rVV10": -0.63, "PBEsol": -0.52, "LDA": -0.51, "RPBE": -0.56, "the_methods_agree_in_sign": "yes", "PBEsol_on_a_finer_k-mesh": -0.53}, "r²SCAN+rVV10_effective_screening_length_A": -0.033}}, "polarised_upwards": {"outcome": "It stays polar, with 102% of the bulk's polarisation across its middle.", "between_the_outermost_cation_planes_A": 18.34, "barriers_at_the_bottom_and_top_eV": {"HSE06's edges on r²SCAN+rVV10's line-up": {"for_electrons": [-0.25, 0.38], "for_holes": [3.7, 3.07]}, "r²SCAN+rVV10": {"for_electrons": [-0.64, -0.01], "for_holes": [2.78, 2.15]}, "PBEsol": {"for_electrons": [-0.69, -0.17], "for_holes": [2.3, 1.78]}, "LDA": {"for_electrons": [-0.67, -0.17], "for_holes": [2.33, 1.82]}, "RPBE": {"for_electrons": [-0.64, -0.08], "for_holes": [2.47, 1.91]}, "PBEsol_on_a_finer_k-mesh": {"for_electrons": [-0.73, -0.2], "for_holes": [2.35, 1.81]}}, "upward_field_in_the_film_MV_per_cm": {"r²SCAN+rVV10": 3.4, "PBEsol": 2.8, "LDA": 2.8, "RPBE": 3.0}, "r²SCAN+rVV10_in_the_middle": {"upward_polarisation_of_its_structure_at_no_field_uC_per_cm2": 84.3, "upward_displacement_field_uC_per_cm2": 85.6, "strain_across_the_film_percent": 0.3}, "r²SCAN+rVV10_cation_planes_from_the_bottom": {"height_A": [0.0, 2.58, 5.17, 7.76, 10.35, 12.93, 15.51, 18.34], "cations'_offset_above_their_layer's_anions_A": [0.83, 0.64, 0.63, 0.62, 0.62, 0.61, 0.61, 0.59], "that_offset_in_the_bulk_A": [0.61, 0.61, 0.61, 0.61, 0.61, 0.61, 0.61, 0.61], "states_at_the_Fermi_level_per_eV_and_cation": [0.039, 0.009, 0.0079, 0.0066, 0.0046, 0.0032, 0.0064, 0.056], "cations'_mean_Bader_charge_e": [1.15, 1.39, 1.4, 1.4, 1.4, 1.4, 1.4, 1.04]}, "r²SCAN+rVV10_interfaces": {"bottom": {"outermost_cations_to_the_electrode's_first_plane_A": 2.59, "that_plane's_buckling_A": 0.44, "outermost_non-metals'_heights_beyond_those_cations_A": {"O": [0.46, 0.54, 0.68, 0.72, 0.73, 0.74, 1.11, 1.23, 1.24]}, "contacts_from_the_film_to_the_electrode": [{"pair": "O–Mo", "per_nm2": 23.3, "shortest_and_mean_A": [2.07, 2.21]}, {"pair": "Zn–Mo", "per_nm2": 18.4, "shortest_and_mean_A": [2.68, 3.01]}, {"pair": "Mg–Mo", "per_nm2": 9.8, "shortest_and_mean_A": [2.82, 3.17]}], "this_face_has_reacted": "The electrode took 4 of the film's O in each cell, against 9 of its cations in a plane.", "Bader_charge_of_the_electrode's_nearer_half_e_per_nm2": 5.52, "outermost_non-metals'_mean_Bader_charges_e": {"O": -1.29}, "search": "PET-MAD relaxed 192 structures, and DFT tried 4. In J/m² over the chosen one they had 0.00, 0.01, 0.09, 0.15 in r²SCAN+rVV10, roughly, and 0.00, 0.00, 0.06, 0.10 on PET-MAD."}, "top": {"outermost_cations_to_the_electrode's_first_plane_A": 2.56, "that_plane's_buckling_A": 0.28, "outermost_non-metals'_heights_beyond_those_cations_A": {"O": [-0.93, -0.89, -0.86, -0.83, -0.81, -0.78, -0.78, -0.76, 1.33]}, "contacts_from_the_film_to_the_electrode": [{"pair": "O–Mo", "per_nm2": 3.7, "shortest_and_mean_A": [2.03, 2.07]}, {"pair": "Zn–Mo", "per_nm2": 22.0, "shortest_and_mean_A": [2.65, 2.95]}, {"pair": "Mg–Mo", "per_nm2": 6.1, "shortest_and_mean_A": [2.85, 3.1]}], "the_film_is_reconstructed_here": "Its last bilayer has flipped over, with O outside its cations.", "this_face_has_reacted": "The electrode took 1 of the film's O in each cell, against 9 of its cations in a plane.", "Bader_charge_of_the_electrode's_nearer_half_e_per_nm2": 0.21, "outermost_non-metals'_mean_Bader_charges_e": {"O": -1.39}, "search": "PET-MAD relaxed 192 structures, and DFT tried 4. In J/m² over the chosen one they had 0.09, 0.12, 0.00, 0.08 in r²SCAN+rVV10, roughly, and -0.03, -0.01, 0.00, 0.03 on PET-MAD."}}, "r²SCAN+rVV10_structure": {"formula": "Mg24O72Zn48Mo60", "cell_A": [[5.607, 0.0, 0.0], [-2.804, 14.574, 0.0], [2.459, 4.777, 32.383]], "only_these_atoms_are_printed": "those from 0.7 Å inside the outermost cations' planes to 3.7 Å outside", "atoms_x_y_z_A": "Mo 4.92 2.79 -2.74; Mo 2.09 2.85 -2.67; Mo 4.11 7.62 -2.67; Mo 3.15 5.29 -2.66; Mo 4.06 0.42 -2.63; Mo -0.70 10.13 -2.62; Mo 0.19 5.17 -2.62; Mo 1.41 0.47 -2.61; Mo 0.34 12.50 -2.59; Mo -2.34 12.64 -2.51; Mo 1.17 7.61 -2.49; Mo 2.28 9.97 -2.31; O 0.68 10.97 -1.24; O 1.60 5.90 -1.23; O 1.41 13.53 -1.11; O 4.60 1.71 -0.74; O 4.57 4.78 -0.73; O 1.52 8.62 -0.72; O -1.76 9.88 -0.68; O 1.94 3.28 -0.54; O 1.61 0.40 -0.46; Zn -0.40 6.65 -0.17; Zn -0.53 13.12 -0.14; Zn 0.07 3.25 -0.02; Zn 3.13 11.61 -0.02; Zn 3.22 8.04 -0.01; Mg 5.39 0.06 0.05; Mg 0.06 9.63 0.06; Mg 2.75 4.92 0.10; Zn 2.85 1.74 0.14; Mg 1.78 9.75 17.79; Mg 1.87 0.06 18.08; Zn 4.67 1.58 18.37; Mg 4.61 4.47 18.38; Zn -0.93 11.48 18.41; Zn 1.78 3.31 18.42; Zn 1.92 13.04 18.43; Zn -1.17 8.67 18.54; Zn 2.51 6.45 18.62; O 1.53 9.28 19.66; Mo 0.88 5.17 20.78; Mo -0.08 10.00 20.81; Mo -0.07 2.71 20.83; Mo 4.66 0.29 20.85; Mo 1.71 7.61 20.89; Mo -1.08 7.47 20.89; Mo -1.92 12.51 20.92; Mo 0.79 12.48 20.92; Mo 2.87 10.11 20.94; Mo 2.77 2.67 20.94; Mo 3.62 5.15 20.96; Mo 1.80 0.35 21.06"}}, "notes_on_the_results": {"doubts": ["In this stack, the bottom face reacted in the search and isn't abrupt, as the electrode took 4 of the film's O in each cell, against 9 of its cations in a plane.", "In this stack, the top face reacted in the search and isn't abrupt, as the electrode took 1 of the film's O in each cell, against 9 of its cations in a plane.", "In this stack, in r²SCAN+rVV10 a band edge at a face is past the Fermi level, so carriers have spilled into the film. "]}, "run_times": ["r²SCAN+rVV10 relaxation of the film's bulk crystal in VASP (12 atoms): 1,563 s on 32 vCPUs (AMD EPYC).", "r²SCAN+rVV10, PBEsol, LDA, RPBE, TASK band edges of the film's bulk crystal in VASP (12 atoms): 233 s on 32 vCPUs (AMD EPYC).", "HSE06 band edges of the film's bulk crystal in VASP (12 atoms): 1,247 s on 32 vCPUs (AMD EPYC).", "r²SCAN+rVV10 Berry phases and PBEsol optical permittivity of the film's bulk crystal in VASP (12 atoms): 594 s on 32 vCPUs (AMD EPYC).", "r²SCAN+rVV10 relaxation of an electrode's bulk crystal in VASP (2 atoms): 164 s on 16 vCPUs (AMD EPYC).", "search for an interface's structure with the learned potential PET-MAD, 2 runs (132 atoms): 680 to 778 s each on 32 vCPUs (AMD EPYC).", "first relaxation of a capacitor with the learned potential PET-MAD, 8 runs (168 to 204 atoms): 20 to 33 s each on 8 vCPUs (AMD EPYC, Intel Xeon).", "r²SCAN+rVV10 relaxation of a capacitor in VASP, with steps from PET-MAD, 8 runs (168 to 204 atoms): 4,238 to 12,850 s each on 32 vCPUs (AMD EPYC, Intel Xeon).", "r²SCAN+rVV10 single point of a capacitor in VASP, with Bader charges by critic2 (204 atoms): 3,894 s on 32 vCPUs (AMD EPYC).", "PBEsol, LDA, RPBE single points of a capacitor in VASP (204 atoms): 2,681 s on 32 vCPUs (AMD EPYC).", "PBEsol single point of a capacitor in VASP (204 atoms): 4,559 s on 32 vCPUs (AMD EPYC).", "r²SCAN+rVV10 single point of a capacitor with spin in VASP (204 atoms): 8,204 s on 32 vCPUs (AMD EPYC).", "r²SCAN+rVV10 band edges and Berry phase of a crystal that repeats the film's middle in VASP (12 atoms): 101 s on 32 vCPUs (AMD EPYC)."]}